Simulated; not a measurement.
{"formula": "RhBO3", "space_group": "R-3c", "property": "quasiparticle band gap", "method": {"name": "G₀W₀ from r²SCAN, without phonons or spin–orbit coupling, but for the values that name the coupling", "program": "dft", "known_error": "In our tests on nine compounds of Fe, Co, Ni, Ru or Pt without moments, whose gaps are under 3 eV, G₀W₀ from r²SCAN missed the measured gap by 0.25 eV on average, and was usually too wide."}, "notes": ["For the gap with spin–orbit coupling, each band edge is moved as the coupling moves it in r²SCAN.", "Excitons absorb light below this gap: by some tens of meV in a covalent semiconductor, by up to several tenths of an eV in an oxide, and by 1 to 4 eV where molecular ions or separate groups, such as NO₂⁻ or VO₄³⁻, hold them.", "The DFT code gives the quasiparticle levels, and our own scripts extrapolate them in plane waves and k-points and interpolate them onto a denser mesh of k-points.", "Coordinates of k are in the reciprocal axes of the conventional cell."], "caution": "Some of these results are doubtful; see the notes after them.", "values": {"band_gap_eV": 2.79, "gap_type": "indirect, but nearly direct", "valence_top_at": "near k = (0.35, 0.35, 0)", "conduction_bottom_at": "zone-boundary point k = (0, 0.5, 1)", "least_direct_gap_eV": 2.83, "least_direct_gap_at": "zone-boundary point k = (0, 0.5, 1)", "numerical_error_eV": 0.06, "quasiparticle_weight_at_valence_top": 0.72, "quasiparticle_weight_at_conduction_bottom": 0.73, "gap_between_the_same_states_in_r²SCAN_eV": 1.58, "gap_between_the_same_states_with_bare_exchange_eV": 12.3, "band_gap_with_spin_orbit_eV": 2.78, "gap_type_with_spin_orbit": "direct, or nearly so", "valence_top_with_spin_orbit_at": "zone-boundary point k = (0, 0.5, 1)", "least_direct_gap_with_spin_orbit_eV": 2.78}, "structure": {"cell": {"a": 4.651, "c": 14.433}, "sites": [["Rh", "6b", 0, 0, 0], ["B", "6a", 0, 0, 0.25], ["O", "18e", 0.295, 0, 0.25]], "relaxed_in": "r²SCAN", "starting_structure": "a calculated one from the Materials Cloud three-dimensional crystals database, as copied in the data set Massive Atomic Diversity"}, "ground_state": {"method": "r²SCAN", "program": "dft", "energy_above_hull_meV_per_atom": 0, "band_gap_eV": 1.58, "magnetic_order": "none"}, "notes_on_the_results": {"notes": ["Other k-points, in another valley or along a flat band, lie so near an edge in energy that whether the gap is direct is too close to tell. Taken at face value, the valence band is 0.02 eV lower at a point near k = (0.13, 0.47, 0.67) than at a point near k = (0.35, 0.35, 0).", "On 64 k-points, with the screening and the empty bands cut off at 100 eV, G₀W₀'s gap is an unconverged 2.65 eV. Extrapolating the mesh, from 32 and 64 points, changes that by −0.02 eV. Extrapolating the basis, by runs with harder PAW files and cutoffs of up to 400 eV on a coarser mesh, and by a remainder that is fitted to higher cutoffs in small cells, changes it by +0.15 eV. An edge lies between the mesh's points, where the correction is interpolated. The numerical error is about ±0.06 eV, mostly from the basis.", "Spin–orbit coupling changes r²SCAN's gap by under 0.02 eV."]}, "run_times": {"this_property": ["G₀W₀@r²SCAN quasiparticle energies with their ground state, 5 runs (10 atoms): from 7 s (2×2×2 k-mesh, 243 bands, 100 eV screening cutoff) to 31 s (2×2×2 k-mesh, 896 bands, 260 eV screening cutoff) on 4 vCPUs (Intel Xeon), summing to 83 s.", "G₀W₀@r²SCAN quasiparticle energies with their ground state (10 atoms, 2×2×2 k-mesh, 1,675 bands, 400 eV screening cutoff): 22 s on 16 vCPUs (Intel Xeon).", "r²SCAN single point with band energies, 2 runs (10 atoms, 100 k-points): 5 s (bands at 9 k-points) and 5 s (bands at 2 k-points) on 4 vCPUs (Intel Xeon).", "r²SCAN+SOC single point with band energies (10 atoms, 100 k-points, with a search for the band edges over many further k-points): 5 s on 16 vCPUs (Intel Xeon).", "Together these used 13 vCPU-minutes."]}}